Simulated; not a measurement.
{"formula": "Yb2NCl3", "space_group": "P-1", "property": "orbital make-up of the electronic states", "method": {"name": "r²SCAN, with Löwdin's projections of the states", "program": "our DFT code", "known_error": "In our tests on 61 crystals, our DFT code and VASP agreed within 0.05 eV on a centre and 1 point on a share nine times in ten, but another choice of orbitals often changes a share by 10 to 60% of itself, and typically moves a centre by 0.1 eV, or by 0.3 for an early metal's d and 0.7 for a metal's p."}, "notes": ["Our DFT code projects the states on free atoms' orbitals, made orthogonal by Löwdin's method, and our own script averages over energy, so counts and shares are approximate.", "A shell's centre is the mean energy of the middle 80% of its filled states, over all its element's atoms, and its marks are the means around their 10% and 90% points. Its count includes its share of the bonds, so a formally empty shell has one too.", "What a shell has below the lowest energy that is counted, as in the 2s bands of N, O and F, is left out, so its count can be short.", "Energies are from the valence-band top, and states are counted down to −12 eV. A shell may have gaps between its marks, so its centre is a mean and needn't be a level. Weight in a distant band can pull a mark far out, and the centre too.", "The shares of the highest filled and the lowest empty state are means over any states that are degenerate with them. Those within 0.3 eV can differ, since a flatter band nearby can outweigh that state.", "The rest of the states lies in shells that aren't named, such as most elements' outer s, or in no orbital, as between the atoms. Most metals' empty p shells aren't projected on, so their neighbours' counts and shares take in part of that weight.", "The d shell of Yb is wide enough to take in part of the neighbours' states, so its weight in the filled states can be too high.", "These states are calculated without spin–orbit coupling, which would split Yb 4f, and could mix or swap the make-up of the band edges.", "The remaining notes are on the crystal's structure and ground state.", "r²SCAN binds trivalent Yb too weakly, by about 0.6 eV for each Yb atom beyond its usual error, and divalent YbCl₂ by 0.4, in our tests against measurement. It also puts Yb's filled 4f levels too high, which narrows the gap of a compound of divalent Yb or closes it.", "Beside the open 4f shell of trivalent Ce, Eu or Yb, the gap in r²SCAN usually opens at the 4f levels, and was 4 to 8 times too narrow in our tests on five oxides.", "With spin–orbit coupling a gap in r²SCAN is usually too narrow, so it needn't be nearer the real one than the gap without.", "r²SCAN can choose the wrong magnetic order, or give one to a crystal that really has none."], "caution": "The crystal's structure or ground state is in some doubt; see the notes after the results.", "structure": {"cell": {"a": 4.061, "b": 8.223, "c": 9.006, "alpha": 107.05, "beta": 97.76, "gamma": 103.01}, "sites": [["Yb", "2i", 0.1776, 0.2893, 0.075], ["Yb", "2i", 0.3012, 0.9689, 0.7179], ["N", "2i", 0.0391, 0.9941, 0.9265], ["Cl", "2i", 0.2199, 0.6259, 0.7152], ["Cl", "2i", 0.3073, 0.1618, 0.4891], ["Cl", "2i", 0.3594, 0.6723, 0.1229]], "relaxed_in": "r²SCAN", "starting_structure": "a calculated one from the Alexandria database"}, "values": {"filled_shells": {"Yb 5d": {"electrons_per_atom": 1.1, "centre_eV": -5.07, "lower_mark_eV": -7.6, "upper_mark_eV": -1.2}, "Yb 4f": {"electrons_per_atom": 13.7, "centre_eV": -0.49, "lower_mark_eV": -0.9, "upper_mark_eV": -0.1}, "N 2p": {"electrons_per_atom": 3.7, "centre_eV": -4.69, "lower_mark_eV": -7.4, "upper_mark_eV": -0.9}, "Cl 3p": {"electrons_per_atom": 5.4, "centre_eV": -5.16, "lower_mark_eV": -6.3, "upper_mark_eV": -4.0}}, "shares_within_0.3_eV_of_the_valence_band_top_percent": {"Yb 4f": 97, "N 2p": 2, "Yb 5d": 1, "Cl 3p": 1}, "shares_within_0.3_eV_of_the_conduction_band_bottom_percent": {"Yb 4f": 72, "N 2p": 14, "Yb 5d": 10, "Cl 3p": 3, "the rest": 1}, "shares_of_the_highest_filled_state_percent": {"Yb 4f": 98, "Cl 3p": 1}, "shares_of_the_lowest_empty_state_percent": {"Yb 4f": 84, "Yb 5d": 9, "N 2p": 5, "Cl 3p": 1, "the rest": 1}, "other_spins_edge_below_the_valence_band_top_eV": 0.25, "other_spins_edge_above_the_conduction_band_bottom_eV": 2.1, "top_and_bottom_have_opposite_spins": false}, "ground_state": {"method": "r²SCAN", "program": "our DFT code", "energy_above_hull_meV_per_atom": 115, "magnetic_order": "ferromagnetic", "kind_of_order_is_decided_in_this_method": false}, "notes_on_the_results": {"notes": ["The remaining notes are on the crystal's structure and ground state.", "The magnetic order is undecided, since the lowest states are too close to rank with confidence."]}, "run_times": {"this_property": ["Our DFT code, r²SCAN single point with density of states (12 atoms, 128 k-points, 784-point k-mesh for the density of states, spin-polarised): 3.5 min on 16 vCPUs (Intel Xeon)."]}}